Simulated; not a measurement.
{"formula": "Ca11Pd4Ag9", "space_group": "Cmmm", "property": "electric field gradients and quadrupole couplings", "method": {"name": "r²SCAN", "program": "our DFT code", "known_error": "In our tests on 74 crystals, 83 quadrupole couplings of various elements lay typically 10% from the measured ones, and within 25% four times in five, though small ones can be far off."}, "notes": ["The gradients are for atoms at rest. Vzz is the tensor's principal value of largest size. A coupling is the size of eQVzz/h, for the isotope's tabulated quadrupole moment Q (Stone, IAEA, INDC(NDS)-0833, 2021). A site's number counts its element's sites in the structure's order.", "The gradient at Pd is what is left of large parts that cancel. In our repeats of gradients over 0.3 × 10²¹ V/m² that passed our other checks, our DFT code's and VASP's sizes differed by over a quarter at 3 of 36 sites of Pd and 12 of 55 of Pt."], "caution": "Some of these results are doubtful; see the notes after them.", "values": {"sites": {"Ca1": {"Vzz_1e21_V_per_m2": 1.44, "asymmetry": 0.68, "Vzz_axis": "along b", "isotope": "43Ca", "quadrupole_coupling_size_MHz": 1.42, "highest_NQR_line_MHz": 0.29}, "Ca2": {"Vzz_1e21_V_per_m2": 1.76, "asymmetry": 0.24, "Vzz_axis": "along a", "isotope": "43Ca", "quadrupole_coupling_size_MHz": 1.73, "highest_NQR_line_MHz": 0.369}, "Ca3": {"Vzz_1e21_V_per_m2": 1.11, "asymmetry": 0.34, "Vzz_axis": "along a (towards a neighbouring Ca)", "isotope": "43Ca", "quadrupole_coupling_size_MHz": 1.09, "highest_NQR_line_MHz": 0.231}, "Ca4": {"Vzz_1e21_V_per_m2": 1.79, "asymmetry": 0.29, "Vzz_axis": "along b", "isotope": "43Ca", "quadrupole_coupling_size_MHz": 1.77, "highest_NQR_line_MHz": 0.376}, "Ca5": {"Vzz_1e21_V_per_m2": 1.57, "asymmetry": 0.65, "Vzz_axis": "at 87° to its shortest bond (to Pd)", "isotope": "43Ca", "quadrupole_coupling_size_MHz": 1.55, "highest_NQR_line_MHz": 0.317}, "Pd": {"Vzz_1e21_V_per_m2": 6.89, "asymmetry": 0.57, "isotope": "105Pd", "quadrupole_coupling_size_MHz": 110, "highest_NQR_line_MHz": 31.2}, "Ag1": {"Vzz_1e21_V_per_m2": 8.78, "asymmetry": 0.02}, "Ag2": {"Vzz_1e21_V_per_m2": -3.88, "asymmetry": 0.67}, "Ag3": {"Vzz_1e21_V_per_m2": -3.46, "asymmetry": 0.8}}}, "structure": {"cell": {"a": 14.27, "b": 21.388, "c": 3.746}, "sites": [["Ca", "2a", 0, 0, 0], ["Ca", "4g", 0.3002, 0, 0], ["Ca", "4i", 0, 0.1668, 0], ["Ca", "4i", 0, 0.369, 0], ["Ca", "8p", 0.2426, 0.1697, 0], ["Pd", "8q", 0.1476, 0.402, 0.5], ["Ag", "2c", 0.5, 0, 0.5], ["Ag", "8q", 0.1043, 0.2663, 0.5], ["Ag", "8q", 0.146, 0.0706, 0.5]], "relaxed_in": "r²SCAN", "starting_structure": "a calculated one from the Alexandria database"}, "ground_state": {"method": "r²SCAN", "program": "our DFT code", "energy_above_hull_meV_per_atom": 29, "magnetic_order": "none"}, "notes_on_the_results": {"notes": ["At Ca3, a coarser mesh of k-points changes the gradient by 7%.", "At Pd, Ag1, Ag2 and Ag3, a coarser mesh of k-points may change the gradient by up to a quarter, or by 0.04 × 10²¹ V/m² where it is small."]}, "run_times": {"this_property": ["Our DFT code, r²SCAN single point with electric field gradients, 2 runs (24 atoms): 29 s (168 k-points) and 56 s (330 k-points) on 16 vCPUs (Intel Xeon)."]}}